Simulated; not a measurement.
{"formula": "Na2MoF8", "space_group": "P1", "property": "relaxed structure and formation energy", "method": {"name": "r²SCAN", "program": "dft", "known_error": "On oxides and halides in our tests, it missed measured formation enthalpies by 0.07 eV per atom and volumes by 1% on average. Its competing phases and elements may have used any of our builds. Put on one zero, their energies agreed within 0.13 meV per atom in nine of ten, but about one magnetic run in fifty ended in another state."}, "notes": ["A learned potential took the relaxation's first steps, and DFT finished it. No distortion of lower symmetry was looked for, except any that an order of spins or orbitals brings, so the crystal may be unstable against one.", "The hull is built from a list of measured and predicted phases of these elements, in the same method. Most of those were relaxed by a learned potential and then loosely by DFT, which in a few left the potential's cell as it was.", "In our tests the cohesive energies of 22 transition metals missed by 0.4 eV per atom on average, and a compound carries its elements' errors in proportion.", "A label such as Na1 counts that element's sites, in the structure's order.", "The formation energy is relative to bcc Na, bcc Mo and F₂ molecules.", "The gap of a halide in r²SCAN is typically 25 to 35% too narrow, by our tests."], "caution": "Some of these results are doubtful; see the notes after them.", "values": {"formation_energy_eV_per_atom": -2.823, "energy_above_hull_meV_per_atom": 0, "cohesive_energy_eV_per_atom": 4.17, "band_gap_eV": 2.95, "gap_is_direct": true, "least_direct_gap_eV": 2.95, "density_g_per_cm3": 3.5, "volume_Å3_per_atom": 12.68, "magnetic_order": "none", "dimensions_of_bonding": 3, "is_polar": true, "nearest_neighbours_Å": {"Mo–F": 1.88, "Na–F": 2.21}, "neighbours": {"Na1 and Na2": "7 F at 2.21 to 2.63 Å [more F from 3.08 Å]", "Mo": "8 F at 1.88 to 2.00 Å [MoF₈ triangular dodecahedron]", "F1, F3, F6 and F7": "1 Mo at 1.91 to 2.00 Å and 2 Na at 2.21 to 2.46 Å", "F2 and F5": "1 Mo at 1.88 Å and 1 Na at 2.35 to 2.42 Å", "F4 and F8": "1 Mo at 1.90 to 1.97 Å and 2 Na at 2.40 to 2.63 Å"}, "shortest_distances_of_other_pairs_Å": {"Na–Mo": 3.51, "Na–Na": 3.65}, "lowest_mixture_of_other_formulas": [{"formula": "MoF6", "space_group": "Pnma", "share_of_atoms": 0.636, "formation_energy_eV_per_atom": -2.687, "structure_is_from": "the Materials Project"}, {"formula": "NaF", "space_group": "Fm-3m", "share_of_atoms": 0.364, "formation_energy_eV_per_atom": -2.951, "structure_is_from": "the Materials Project"}], "energy_above_that_mixture_meV_per_atom": -39}, "structure": {"cell": {"a": 5.108, "b": 5.18, "c": 6.355, "alpha": 113.78, "beta": 108.56, "gamma": 97.23}, "sites": [["Na", "1a", 0, 0, 0], ["Na", "1a", 0.5787, 0.6959, 0.3248], ["Mo", "1a", 0.1957, 0.3461, 0.6518], ["F", "1a", 0.2108, 0.6474, -0.0228], ["F", "1a", 0.3162, 0.0143, 0.5071], ["F", "1a", 0.2808, 0.3916, 0.3824], ["F", "1a", 0.4099, 0.2622, 0.9238], ["F", "1a", 0.5622, 0.6225, 0.8032], ["F", "1a", 0.864, 0.0769, 0.3221], ["F", "1a", 0.9009, 0.1505, 0.7076], ["F", "1a", 0.9769, 0.5965, 0.5847]], "relaxed_in": "r²SCAN", "before_relaxation": {"source": "a guess, made by putting other elements into another crystal's structure, and relaxing or resizing it with learned potentials", "space_group": "P1", "cell": {"a": 5.657, "b": 5.734, "c": 6.263, "alpha": 116.65, "beta": 96.73, "gamma": 112.04}, "sites": [["Na", "1a", 0, 0, 0], ["Na", "1a", 0.4679, 0.8179, 0.3614], ["Mo", "1a", 0.1692, 0.3997, 0.6862], ["F", "1a", 0.1559, 0.6884, 0.0109], ["F", "1a", 0.2852, 0.1107, 0.547], ["F", "1a", 0.2857, 0.4345, 0.4108], ["F", "1a", 0.3435, 0.3817, 0.9657], ["F", "1a", 0.5206, 0.7332, 0.8394], ["F", "1a", 0.872, 0.0804, 0.3552], ["F", "1a", 0.8737, 0.1545, 0.7418], ["F", "1a", 0.9959, 0.5955, 0.6179]]}}, "notes_on_the_results": {"notes": ["The crystal's relaxation moved far from the starting structure.", "Through its 7 F, Na1 shares edges with 2 Na and 3 Mo, and corners with 2 Na and 1 Mo. Through its 7 F, Na2 shares edges with 2 Na and 2 Mo, and corners with 2 Na and 3 Mo. Through its 8 F, Mo shares edges with 5 Na, and corners with 4 Na.", "No moments survive from a start with parallel spins.", "The band gap is direct, at the zone-boundary point k = (0, 0, 0.5). Here k is in the reciprocal axes of the conventional cell."]}, "run_times": {"relaxation_and_ground_state": ["The learned potential PET-MAD, first guess at the structure, which DFT may not use (11 atoms): 14 s on 4 vCPUs (Intel Xeon).", "r²SCAN single point (11 atoms, 4×4×4 k-mesh, spin-polarised): 23 s on 4 vCPUs (Intel Xeon).", "r²SCAN single point (11 atoms, 288 k-points): 10 s on 16 vCPUs (AMD EPYC).", "r²SCAN relaxation, 2 runs (11 atoms): 7 s (80 k-points, 2 steps) and 10 s (4×4×4 k-mesh, 12 steps) on 16 vCPUs (AMD EPYC).", "r²SCAN single point with band energies (11 atoms, 80 k-points, bands at 198 k-points): 10 s on 16 vCPUs (AMD EPYC).", "r²SCAN single point with band energies (11 atoms, 80 k-points, bands at 7 k-points): 9 s on 4 vCPUs (Intel Xeon).", "Together these used 13 vCPU-minutes."]}}